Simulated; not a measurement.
{"formula": "Y6SnSb2", "space_group": "P-62m", "property": "orbital make-up of the electronic states", "method": {"name": "r²SCAN+rVV10, with Löwdin's projections of the states", "program": "our DFT code", "known_error": "In our tests on 61 crystals, our DFT code and VASP agreed within 0.05 eV on a centre and 1 point on a share nine times in ten, but another choice of orbitals often changes a share by 10 to 60% of itself, and typically moves a centre by 0.1 eV, or by 0.3 for an early metal's d and 0.7 for a metal's p."}, "notes": ["Our DFT code projects the states on free atoms' orbitals, made orthogonal by Löwdin's method, and our own script averages over energy, so counts and shares are approximate.", "A shell's centre is the mean energy of the middle 80% of its filled states, over all its element's atoms, and its marks are the means around their 10% and 90% points. Its count includes its share of the bonds, so a formally empty shell has one too.", "Energies are from the Fermi level, and states are counted down to −17 eV. A shell may have gaps between its marks, so its centre is a mean and needn't be a level. Weight in a distant band can pull a mark far out, and the centre too.", "Densities of states are of both spins, and are converged to about 5%, except beside narrow peaks and in dips. Those at the Fermi level are averaged over about 0.1 eV, so beside a steep edge they take in its tail.", "The rest of the states lies in shells that aren't named, such as most elements' outer s, or in no orbital, as between the atoms. Most metals' empty p shells aren't projected on, so their neighbours' counts and shares take in part of that weight.", "The d shell of Y is wide enough to take in part of the neighbours' states, so its weight in the filled states and at the Fermi level can be too high.", "These states are calculated without spin–orbit coupling, which would split Sb 5p and Sn 5p.", "The remaining notes are on the crystal's structure and ground state.", "r²SCAN+rVV10 can give a metal moments that are too large, or that the real one lacks, and can choose the wrong order."], "caution": "The crystal's structure or ground state is in some doubt; see the notes after the results.", "structure": {"cell": {"a": 8.236, "c": 4.36}, "sites": [["Y", "3f", 0.4065, 0, 0], ["Y", "3g", 0.7439, 0, 0.5], ["Sn", "1a", 0, 0, 0], ["Sb", "2d", "1/3", "2/3", 0.5]], "relaxed_in": "r²SCAN+rVV10", "starting_structure": "a calculated one from the Alexandria database"}, "values": {"filled_shells": {"Y 4d": {"electrons_per_atom": 2.1, "centre_eV": -1.71, "lower_mark_eV": -5.4, "upper_mark_eV": -0.2}, "Sn 5s": {"electrons_per_atom": 1.3, "centre_eV": -7.78, "lower_mark_eV": -8.1, "upper_mark_eV": -6.3}, "Sn 5p": {"electrons_per_atom": 3.1, "centre_eV": -2.35, "lower_mark_eV": -3.7, "upper_mark_eV": -1.4}, "Sb 5s": {"electrons_per_atom": 1.5, "centre_eV": -9.88, "lower_mark_eV": -10.2, "upper_mark_eV": -9.1}, "Sb 5p": {"electrons_per_atom": 3.8, "centre_eV": -3.15, "lower_mark_eV": -4.3, "upper_mark_eV": -2.0}}, "states_at_the_fermi_level_per_eV_per_atom": 0.7, "mean_states_per_eV_per_atom_in_ranges_from_the_fermi_level": {"−1.5 to 0 eV": 0.62, "−0.3 to 0 eV": 0.87, "0 to 0.3 eV": 0.62, "0 to 1.5 eV": 0.79}, "shares_at_the_fermi_level_percent": {"Y 4d": 85, "Sb 5p": 2, "Sn 5p": 2, "the rest": 10}, "states_at_the_fermi_level_per_eV_per_atom_of_its_element": {"Y 4d": 0.89, "Sn 5s": 0.023, "Sn 5p": 0.13, "Sb 5s": 0.006, "Sb 5p": 0.071}}, "ground_state": {"method": "r²SCAN+rVV10", "program": "our DFT code", "energy_above_hull_meV_per_atom": 33, "magnetic_order": "ferromagnetic", "kind_of_order_is_decided_in_this_method": false}, "repeats": [{"of": "the analysis of the shells", "report": ["Our own script projected VASP's r²SCAN+rVV10 states of our DFT code's structure on free atoms' orbitals, made orthogonal by Löwdin's method, so counts and shares are approximate.", "Filled states per atom, of the shells that this analysis covers, with their centre, and in brackets their mean energies around the 10% and the 90% mark: Y 4d, 2.1 electrons at −1.70 eV (−5.56 to −0.20); Sn 5s, 1.2 electrons at −7.76 eV (−8.04 to −6.00); Sn 5p, 2.9 electrons at −2.30 eV (−3.54 to −1.32); Sb 5s, 1.5 electrons at −9.88 eV (−10.19 to −8.92); Sb 5p, 3.7 electrons at −3.12 eV (−4.23 to −1.97).", "Energies are from the Fermi level, and states are counted down to −17 eV. A shell may have gaps between its marks, and a little weight in a distant band can pull either one far out. The d shell of Y is wide enough to take in part of its neighbours' states, so its count can be too high."]}, {"of": "the analysis of the Fermi level", "report": ["Our own script projected VASP's r²SCAN+rVV10 states of our DFT code's structure on free atoms' orbitals, made orthogonal by Löwdin's method, so counts and shares are approximate.", "States at the Fermi level, per eV and per atom of each element: Y 4d 0.868, Sn 5s 0.023, Sn 5p 0.130, Sb 5s 0.006 and Sb 5p 0.070. So the states there are 84% Y 4d, 2% Sn 5p, 2% Sb 5p and 11% in other orbitals. The d shell of Y is wide enough to take in part of its neighbours' states, so its share can be too high.", "All the states, of both spins, per eV and atom: 0.690 at the Fermi level. Below it they average 0.901 over 0.3 eV and 0.617 over 1.5 eV, and above it 0.631 and 0.783.", "Within 1.5 eV of the Fermi level, and averaged over about 0.1 eV, that density is highest (1.06) at +1.10 eV. It is lowest (0.12) at the lower end of that range."]}], "notes_on_the_results": {"notes": ["Within 1.5 eV of the Fermi level the density of states, per eV and atom and averaged over about 0.1 eV, is highest (1.05) at +1.05 eV. Within 1.5 eV of the Fermi level it is lowest (0.12) at the lower end of that range.", "The remaining notes are on the crystal's structure and ground state.", "The magnetic order is undecided, since the lowest states are too close to rank with confidence.", "In its magnetic order, a distortion strains the crystal by up to 0.3% and shifts atoms by up to 0.03 Å, which is averaged out in the structure that is given."]}, "run_times": {"this_property": ["Our DFT code, r²SCAN+rVV10 single point with density of states (9 atoms, 200 k-points, 1,215-point k-mesh for the density of states, spin-polarised): 1.9 min on 16 vCPUs (AMD EPYC)."]}}